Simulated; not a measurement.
{"formula": "CaAg2SiSe4", "space_group": "I222", "property": "effective masses", "method": {"name": "r²SCAN+rVV10 without spin–orbit coupling or phonons, as the bare bands' conductivity masses, averaged over each edge's carriers at 300 K", "program": "The DFT code and BoltzTraP2 26.3.1"}, "notes": ["A carrier's mass is the harmonic mean over directions.", "The distance to the next band is the least at one k-point, among the states within 0.1 eV of the edge.", "Coordinates of k are in the reciprocal axes of the conventional cell.", "The remaining notes are on the crystal's structure and ground state.", "r²SCAN+rVV10 puts Cu's and Ag's filled d levels too high, so such a compound's gap is typically 0.6 to 1.1 eV too narrow, and can close."], "caution": "Some of these results are doubtful; see the notes after them.", "structure": {"cell": {"a": 7.099, "b": 7.331, "c": 7.322}, "sites": [["Ag", "4g", 0, 0.2983, 0], ["Ca", "2b", 0.5, 0, 0], ["Si", "2c", 0, 0, 0.5], ["Se", "8k", 0.1851, 0.1773, 0.318]], "relaxed_in": "r²SCAN+rVV10", "starting_structure": "a calculated one, made by putting other elements into a structure from the Materials Project or the Crystallography Open Database and relaxing it with the learned potential PET-OMat"}, "values": {"electron_mass_mₑ": 0.23, "electron_masses_by_direction_mₑ": {"along a": 0.15, "along c": 0.24, "along b": 0.43}, "electron_density_of_states_mass_mₑ": 0.24, "effective_density_of_conduction_states_at_300_K_per_cm3": 3e+18, "conduction_bottom_at": "Γ", "distance_to_the_next_conduction_band_eV": 1.12, "hole_mass_mₑ": 0.33, "hole_masses_by_direction_mₑ": {"along c": 0.24, "along a": 0.26, "along b": 0.95}, "hole_density_of_states_mass_mₑ": 0.38, "effective_density_of_valence_states_at_300_K_per_cm3": 5.9e+18, "valence_top_at": "zone-boundary point k = (0, 1, 0)", "distance_to_the_next_valence_band_eV": 1.71}, "ground_state": {"method": "r²SCAN+rVV10", "program": "dft", "energy_above_hull_meV_per_atom": 42, "magnetic_order": "none"}, "notes_on_the_results": {"notes": ["The gap of these bands, 0.34 eV, is well under HSE06's with spin–orbit coupling, 0.80, so a light band's mass is probably too light."], "on_the_method": {"known_error": "These bands' gap is far from HSE06's, which our tests don't cover, and a light band's mass can then be off by a factor of two or more."}}, "run_times": {"this_property": ["r²SCAN+rVV10 single point with band energies (8 atoms, 108 k-points, bands at 51 k-points): 19 s on 4 vCPUs (AMD EPYC).", "r²SCAN+rVV10 single point with band energies, 5 runs (8 atoms, 108 k-points): from 12 s (bands at 107 k-points) to 21 s (bands at 162 k-points) on 16 vCPUs (AMD EPYC), summing to 74 s.", "BoltzTraP2, band interpolation and Boltzmann transport (8 atoms, 2 bands, 536 irreducible k-points): 19 s on 4 vCPUs (AMD EPYC).", "Together these used 22 vCPU-minutes."]}}